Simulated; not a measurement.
{"property": "formation energy and charge levels of a defect in a 2D semiconductor or insulator", "host": "monolayer GaTe (GaSe type)", "formula": "GaTe", "defect": "I on a site of Te", "symbol": "I_Te", "series": ["Atoms on a site of Te, in monolayer GaTe, with what is put in changing", "Monolayers with I on the site of an anion, with the host changing"], "method": "Plane-wave PAW DFT in our DFT code, on a free-standing monolayer that repeats only in its plane, with no symmetry and no vibrations. r²SCAN+rVV10 made 58 rough relaxations in a cell of 36 sites at one k-point, from different sites, remade bonds, random moves and net spins, and from the lowest neutral shapes among 120 relaxations in a learned potential. The search had no starts from the learned potential PET-MAD. In 3,051 other cases its starts gave a neutral form over 0.1 eV (4% of a typical gap) below the other first starts' in 1.0%, and such a form of another defect in 2.4%. That test covered only neutral states. r²SCAN+rVV10 relaxed the lowest few at each charge in the main cell of 144 sites at Γ, and HSE06, which has no dispersion here, relaxed the lowest few of those, and each charge's shape at the next. r²SCAN+rVV10 also tried HSE06's lowest. rev-vdW-DF2 relaxed only r²SCAN+rVV10's lowest, or failing that HSE06's. Each of these three functionals has its own lattice, which is held. Forces were brought under 0.025 eV/Å. The charges from −2 to +2 were tried. The screened hybrid is a single point on HSE06's structure. It is r²SCAN with a share of exact exchange that follows the sheet's calculated screening, from 11% at short range to 100% at long range. Spin–orbit coupling is only in the values that name it, which are single points with any moment along the normal. Each listed charge's lowest state in the main cell was tested by our DFT code's search for lower electronic states. A charged cell is corrected to a lone defect by our own form of the dielectric-slab correction (after Komsa and others, Phys. Rev. X 4, 031044), with r²SCAN+rVV10's static polarisabilities and the far atoms' potentials.", "lab_check_and_known_error": "This kind missed its lab check for levels, sites and ionisation energies, and passed it for the type of doping. The levels were measured by tunnelling in Mo and W dichalcogenides on substrates, while these sheets are free, and are themselves uncertain by 0.1 to 0.35 eV. With spin–orbit shifts added, HSE06's one-electron levels missed 21 measured depths by 0.30 eV on average (14% of the gap, against a mark of 10%), mostly by being shallower, and ordered 87% of clearly different pairs rightly. Its charge transition levels missed 12 by 0.29 eV (15%), the screened hybrid's by 0.27 (14%), and both ordered only 55% rightly. HSE06 had the measured type of doping in 24 of 26 cases, and the site, shape or spin in 10 of 14, some of them measured on thicker crystals, and two hosts' ionisation energies missed by 3% on average. Before doubtful measurements were set aside those were 25 of 29, 10 of 15 and, for three hosts, 6%. No formation energy was checked against a measurement. In r²SCAN+rVV10, and mostly in Mo and W dichalcogenides, a cell about twice as large moved formation energies and levels by 0.02 eV on average (under 1% of the mean energy or gap), though a shallow carrier's can move by 0.2. In that functional VASP repeated 49 formation energies to 0.02 eV on average (0.7% of their mean size), and 99 levels to under 0.01 eV (0.3% of the gap). In 59 cases from across this kind, a search with three times the starts found an HSE06 state that was over 0.1 eV lower (4% of a typical gap) at 10 of 195 charges, by up to 0.85 eV, though at none in a Mo or W dichalcogenide.", "definitions": "A defect counts as named while its guests stay near their sites and no other atom leaves its own by most of a bond. Other defects of the same atoms, such as swaps, weren't searched in full. Charge transition levels are thermodynamic, between the lowest shapes and spins found at each charge, and include the weakly screened energy of charging a sheet in vacuum. Of the band gaps, only the screened hybrid's and G₀W₀'s have that energy too, so a level just beyond another method's edge (a negative depth) can be inside a free sheet's gap. The screened hybrid's depths can be a few tenths of an eV too large, as its gap is mostly wider than G₀W₀'s and lacks spin–orbit coupling. A substrate or a dielectric would narrow the gap, and make donors and acceptors shallower. A carrier spreads over the cell if its mean weight on the outer half of the atoms is over 60% of that on all. A charge that is only such a carrier isn't counted, and a method that doesn't hold a charge has no value for its levels. A defect that is positive at mid-gap acts as a donor, and one that is negative as an acceptor, while a neutral one may still be a deep trap. There two charges are given where a level lies within 0.1 eV, and a neutral defect's spread carrier counts as given up. The screening length is 2π times the in-plane polarisability. One-electron levels are Kohn–Sham eigenvalues above that method's valence band, aligned by the far atoms with no charge correction. They're among the ten bands on either side of the last filled one, less those that spread over the cell. Without spin or spin–orbit coupling each holds two electrons. HSE06's solid reservoirs have r²SCAN+rVV10's cells, which are scaled to its own minimum unless they hold layers, chains or molecules. In a limit that is rich in one of the host's elements, the monolayer sets the other's, and no further compound is considered. A method in which the monolayer is unstable against its elements has no such limits. Heights count from the bent sheet, and nearest atoms are in Å from the defect's middle, with z along the normal. Moments are Hirshfeld's. A small v is a vacancy.", "notes": ["At the charge +2, r²SCAN+rVV10 didn't hold a further hole at the defect.", "At the charge -2, r²SCAN+rVV10 didn't hold a further electron at the defect."], "host_values": {"lattice_constants_Å": {"HSE06": [4.091], "r²SCAN+rVV10": [4.064], "rev-vdW-DF2": [4.107]}, "bonds_in_HSE06_Å": {"Ga–Ga": [2.45], "Ga–Te": [2.67]}, "band_gap_eV": {"HSE06": 2.17, "screened hybrid": 2.83, "r²SCAN+rVV10": 1.85, "rev-vdW-DF2": 1.45, "r²SCAN+rVV10 with spin–orbit coupling": 1.71, "G₀W₀ from r²SCAN, on HSE06's structure": 2.87}, "valence_band_from_the_vacuum_eV": {"HSE06": -5.73, "screened hybrid": -6.09, "r²SCAN+rVV10": -5.54, "rev-vdW-DF2": -5.5, "r²SCAN+rVV10 with spin–orbit coupling": -5.41}, "static_screening_length_in_r²SCAN+rVV10_Å": 44.5, "carriers_trapped_by_the_perfect_sheet": {"about": "In the same cells and methods, the sheet with no defect was searched for a pair of holes or of electrons that traps itself, from joined atoms and broken bonds, and in HSE06 for a single carrier, from a few distortions. A positive depth means that they are lower trapped than in the band, and a negative one that the state is metastable. No barrier to trapping was calculated, and none of this was checked against a measurement.", "states": [{"carriers": "a hole", "structure_in_HSE06": "No bond is made or broken. The largest moment is 0.07 μB, on Te.", "transition": "(+1/0)", "above_the_valence_band_eV": {"HSE06": -0.29, "screened hybrid": 0.07}}]}, "formation_energy_eV_per_formula_unit": {"HSE06": -0.93, "r²SCAN+rVV10": -0.72, "rev-vdW-DF2": -0.58}}, "formation_energy_when_neutral_eV": {"from solid I (Cmce) and solid Te (P3_121)": {"HSE06": 1.3, "r²SCAN+rVV10": 1.27, "rev-vdW-DF2": 1.06}, "on the two limits": "They are lower bounds, since a guest's own compounds with the host's elements may form first, which can raise them by several eV.", "Ga-rich, with I from solid I (Cmce)": {"HSE06": 0.37, "r²SCAN+rVV10": 0.55, "rev-vdW-DF2": 0.48}, "Te-rich, with I from solid I (Cmce)": {"HSE06": 1.3, "r²SCAN+rVV10": 1.27, "rev-vdW-DF2": 1.06}}, "charge_with_the_Fermi_level_at_mid_gap": {"HSE06": "+1", "screened hybrid": "+1", "r²SCAN+rVV10": "+1", "rev-vdW-DF2": "+1"}, "charges_stable_within_the_gap": {"HSE06": [1, 0, -1], "screened hybrid": [1, 0, -1]}, "charge_transition_levels": [{"transition": "(+1/0)", "from_the_vacuum_eV": {"HSE06": -4.18, "screened hybrid": -4.24, "r²SCAN+rVV10": -4.22, "rev-vdW-DF2": -4.35, "r²SCAN+rVV10 with spin–orbit coupling": -4.22}, "above_the_valence_band_eV": {"HSE06": 1.54, "screened hybrid": 1.85, "r²SCAN+rVV10": 1.32, "rev-vdW-DF2": 1.15, "r²SCAN+rVV10 with spin–orbit coupling": 1.19}, "below_the_conduction_band_eV": {"HSE06": 0.63, "screened hybrid": 0.99, "r²SCAN+rVV10": 0.53, "rev-vdW-DF2": 0.3, "r²SCAN+rVV10 with spin–orbit coupling": 0.52}}, {"transition": "(0/-1)", "from_the_vacuum_eV": {"HSE06": -3.96, "screened hybrid": -3.95, "r²SCAN+rVV10": -3.95, "rev-vdW-DF2": -4.24, "r²SCAN+rVV10 with spin–orbit coupling": -3.96}, "above_the_valence_band_eV": {"HSE06": 1.77, "screened hybrid": 2.13, "r²SCAN+rVV10": 1.59, "rev-vdW-DF2": 1.26, "r²SCAN+rVV10 with spin–orbit coupling": 1.45}, "below_the_conduction_band_eV": {"HSE06": 0.41, "screened hybrid": 0.7, "r²SCAN+rVV10": 0.26, "rev-vdW-DF2": 0.19, "r²SCAN+rVV10 with spin–orbit coupling": 0.26}}], "agreement_of_the_methods": "HSE06, r²SCAN+rVV10 and rev-vdW-DF2 agree on the sign of the formation energy from the elements, and span 0.24 eV, or 18% of the largest. HSE06, screened hybrid, r²SCAN+rVV10 and rev-vdW-DF2 agree on its charge at mid-gap. From the vacuum, the 4 functionals' (+1/0) levels span 0.17 eV, or 8% of HSE06's gap. From the vacuum, the 4 functionals' (0/-1) levels span 0.29 eV, or 13% of HSE06's gap.", "states": [{"charge": 1, "method": "HSE06", "net_spin_μB": 0, "structure": "One I lies 0.15 Å inwards from a site of Te, with 3 Ga at 2.86 Å.", "Bader_charges_e": ["I -0.44"], "one_electron_levels_in_the_gap_eV": {"HSE06": [], "r²SCAN+rVV10 with spin–orbit coupling": []}, "charge_correction_eV": 0.66, "nearest_atoms": ["I 0.00 0.00 2.30", "Ga 0.00 -2.60 1.13", "Ga 2.26 1.30 1.13", "Ga -2.26 1.30 1.13", "Te -2.05 3.56 2.48", "Te 2.05 3.56 2.48", "Te -2.06 -3.55 2.48", "Te 2.06 -3.55 2.48", "Te 4.11 -0.01 2.48", "Te -4.11 -0.01 2.48"]}, {"charge": 0, "method": "HSE06", "net_spin_μB": 1, "structure": "One Ga lies 0.36 Å inwards and 1.10 Å sideways from a site of Ga, with 1 Ga at 2.44 Å and 2 Te at 2.68 Å. One I lies 0.15 Å inwards and 0.05 Å sideways from a site of Te, with 2 Ga at 2.74 Å. Those two sites are 2.67 Å apart.", "largest_moments_μB": ["Ga 0.30", "Ga 0.11", "Te 0.08", "Te 0.06", "Te 0.06"], "Bader_charges_e": ["Ga +0.36", "I -0.45"], "one_electron_levels_in_the_gap_eV": {"HSE06": ["1.09: up, filled, 60% on Ga, 38% on Te", "1.96: down, empty, 56% on Ga, 43% on Te"], "r²SCAN+rVV10 with spin–orbit coupling": ["0.88: filled", "1.52: empty"]}, "nearest_atoms": ["Ga 0.00 -1.75 0.86", "I 0.00 1.75 2.30", "Ga 0.00 -0.70 -1.34", "Te 2.08 -1.85 2.54", "Te -2.08 -1.85 2.54", "Ga -2.16 2.98 1.16", "Ga 2.16 2.98 1.16", "Ga -2.06 -4.20 1.26", "Ga 2.06 -4.20 1.27", "Ga 2.02 -4.15 -1.19", "Ga -2.02 -4.15 -1.20", "Te 0.00 -5.38 2.49", "Te 2.08 -1.86 -2.59", "Te -2.08 -1.86 -2.59", "Ga 4.06 -0.68 1.20", "Ga -4.06 -0.68 1.20", "Te -2.05 5.28 2.48", "Te 4.08 1.70 2.46", "Te 2.05 5.28 2.48", "Te -4.08 1.70 2.46"], "next_states_found": [{"higher_by_eV": {"HSE06": 0.15}, "net_spin_μB": 1, "structure": "One I lies 0.26 Å outwards and 0.37 Å sideways from a site of Te, with 2 Ga at 2.77 Å. From it, that site's other neighbours are 1 Ga at 3.21 Å."}, {"higher_by_eV": {"HSE06": 0.21}, "net_spin_μB": 1, "structure": "One I lies 0.16 Å inwards from a site of Te, with 3 Ga at 2.85 Å."}]}, {"charge": -1, "method": "HSE06", "net_spin_μB": 0, "structure": "One Ga lies 0.64 Å from the sheet's middle plane, with 1 Ga at 2.48 Å and 2 Te at 2.83 Å. One I lies 0.12 Å inwards and 0.05 Å sideways from a site of Te, with 2 Ga at 2.72 Å. A site of Ga is empty, and around it Ga–Te is 4.48 Å, against 4.39 Å in the perfect sheet and Te–Te is 4.15 Å, against 4.09 Å in the perfect sheet. Those two sites are 2.68 Å apart.", "Bader_charges_e": ["Ga +0.28", "I -0.44"], "one_electron_levels_in_the_gap_eV": {"HSE06": ["0.02: filled, 63% on Te, 37% on Ga", "0.09: filled, 67% on Te, 33% on Ga", "1.01: filled, 56% on Ga, 42% on Te"], "r²SCAN+rVV10 with spin–orbit coupling": ["0.07 (×2): filled", "0.84 (×2): filled"]}, "charge_correction_eV": 0.65, "nearest_atoms": ["Ga 0.00 -1.82 0.66", "I 0.00 2.11 2.31", "Ga 0.00 -0.17 -1.19", "Ga -2.13 3.32 1.12", "Ga 2.13 3.32 1.12", "Te -2.07 -1.49 2.55", "Te 2.07 -1.49 2.55", "Ga -2.10 -3.84 1.32", "Ga 2.10 -3.84 1.32", "Ga 1.96 -3.73 -1.13", "Ga -1.97 -3.73 -1.14", "Te 0.00 -5.03 2.52", "Te 2.05 -1.49 -2.57", "Te -2.05 -1.49 -2.57", "Ga 4.02 -0.36 1.20", "Ga -4.02 -0.36 1.20", "Te -2.05 5.62 2.44", "Te 2.05 5.62 2.44", "Te 4.07 2.05 2.42", "Te -4.07 2.05 2.42"]}], "lowest_neutral_shapes_of_the_search": [{"method": "r²SCAN+rVV10, roughly, in the small cell", "above_the_lowest_eV": 0.0, "net_spin_μB": 1, "structure": "One I lies 0.06 Å inwards from a site of Te, with 3 Ga at 2.82 and 2.85 (×2) Å."}, {"method": "r²SCAN+rVV10, roughly, in the small cell", "above_the_lowest_eV": 0.04, "net_spin_μB": 1, "structure": "One Ga lies 0.35 Å inwards and 1.10 Å sideways from a site of Ga, with 1 Ga at 2.42 Å and 2 Te at 2.68 Å. One I lies 0.23 Å inwards and 0.18 Å sideways from a site of Te, with 2 Ga at 2.75 Å. Those two sites are 2.66 Å apart."}], "run_times": ["r²SCAN+rVV10 single point in our DFT code (36 atoms): 15 s on 4 vCPUs (AMD EPYC).", "r²SCAN+rVV10 rough relaxations of the search, up to eight in turn, in our DFT code, 14 runs (36 atoms): 56 to 1,189 s each on 4 vCPUs (AMD EPYC 9755).", "relaxations with a learned potential, and not DFT (36 atoms): 5 s on one shared H100.", "r²SCAN+rVV10 single point in our DFT code, 5 runs (144 atoms): 76 to 318 s each on 16 vCPUs (AMD EPYC, AMD EPYC 9755, Intel Xeon 6975P-C).", "r²SCAN+rVV10 relaxation in our DFT code, 8 runs (144 atoms): 243 to 1,180 s each on 16 vCPUs (AMD EPYC 9755, Intel Xeon 6975P-C).", "HSE06 single point in our DFT code (144 atoms): 19 s on one H200.", "HSE06 relaxation in our DFT code, 9 runs (144 atoms): 16 to 43 s each on one H100.", "HSE06 search for a lower electronic state in our DFT code, 3 runs (144 atoms): 49 to 60 s each on one H100.", "r²SCAN+rVV10 search for a lower electronic state in our DFT code, 2 runs (144 atoms): 550 to 999 s each on 16 vCPUs (AMD EPYC 9755).", "screened hybrid single point in our DFT code (144 atoms): 62 s on one H200.", "screened hybrid single point with a search for a lower electronic state in our DFT code, 3 runs (144 atoms): 70 to 174 s each on one H100.", "rev-vdW-DF2 single point in our DFT code (144 atoms): 58 s on 16 vCPUs (AMD EPYC).", "rev-vdW-DF2 relaxation with a search for a lower electronic state in our DFT code, 3 runs (144 atoms): 242 to 688 s each on 16 vCPUs (AMD EPYC 9755).", "r²SCAN+rVV10 spin–orbit single point in our DFT code (144 atoms): 23 s on one H200.", "r²SCAN+rVV10 spin–orbit single point with a search for a lower electronic state in our DFT code, 3 runs (144 atoms): 19 to 59 s each on one H100.", "r²SCAN+rVV10 search for a lower electronic state in our DFT code, in which at least one calculation stopped for want of memory (144 atoms): 616 s on 16 vCPUs (AMD EPYC 9755).", "r²SCAN+rVV10 search for a lower electronic state in our DFT code (144 atoms): 24 s on one H100."]}